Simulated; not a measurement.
{"property": "how strain changes a point defect's energies", "host": "hcp Ru", "formula": "Ru", "defect": "Cd on a site of Ru", "symbol": "Cd_Ru", "method": "Plane-wave PAW DFT, in a supercell of 96 sites with 6×6×6 k-points, Methfessel–Paxton smearing of 0.2 eV and the defect's own symmetry, at 0 K and without vibrations, dispersion or spin–orbit coupling. It started on that site and was rattled and relaxed, and no other site was searched. PBEsol relaxed the atoms to 0.005 eV/Å without strain, and to 0.01 at each strain of the series. r²SCAN and RPBE each moved the atoms again, without strain. Each method has its own lattice and elastic constants, and its cutoff's middle is 390 eV in PBEsol, 450 eV in r²SCAN and 390 eV in RPBE. Each relaxed cell was searched for lower electronic states of that symmetry. A strained one starts from the unstrained structure and magnetic order, so another form may come lower under strain. Dipoles come from the stress less the perfect supercell's, averaged over the defect's own symmetry.", "known_error": "On about 4×4×4 k-points the main method (PBEsol, or RPBE in Fe, Co and Ni) missed 63 measured volumes of solutes and vacancies in elemental metals by just over 25% of their mean size on average, with every clear sign right, which narrowly fails a mark that was set beforehand. It was worst in iron and for both vacancies that were checked, whose contractions came out about twice the measured ones. No compound was checked. The series' departures from straight lines depend on the k-mesh, and are unsure.", "definitions": "Strain and stress are positive in tension. The conventional cell's a lies along x and its b in the plane of x and y, and tensors are listed as xx, yy, zz, yz, xz and xy. The elastic dipole is minus the formation energy's slope in the strain, with the atoms' chemical potentials fixed. The relaxation volume is that energy's slope in the pressure, where 1 Å³ is 6.24 meV/GPa. It's the crystal's change of volume at a fixed number of sites. An atom's listed neighbours are only its nearest, and may leave out bonds that are over about a tenth longer. Under biaxial strain the crystal is a film on the named plane with a free face, and under uniaxial stress a bar along the named direction with free sides, both by linear elasticity.", "notes": ["In this host the slopes under biaxial strain or uniaxial stress may depend on the k-mesh. In three of eight repeats on a finer k-mesh in non-cubic metals, a single defect's slope under biaxial strain or uniaxial stress moved by 12 to 17%, while its volume held."], "host_crystal": {"space_group": "P6_3/mmc", "a_b_c_Å": {"PBEsol": [2.691, 2.691, 4.247], "r²SCAN": [2.704, 2.704, 4.262], "RPBE": [2.734, 2.734, 4.312]}, "volume_per_atom_Å3": {"PBEsol": 13.32, "r²SCAN": 13.49, "RPBE": 13.96}, "bulk_modulus_GPa": {"PBEsol": 347, "r²SCAN": 338, "RPBE": 296}, "elastic_constants_in_PBEsol_GPa": {"C11": 630, "C12": 203, "C13": 189, "C33": 711, "C44": 209, "C66": 214}}, "structure_in_PBEsol": {"point_group_within_0.04_Å": "-6m2", "in_words": "One Cd has 12 Ru at 2.70 to 2.75 Å, and lies on a site of Ru, which in the perfect crystal has 12 neighbours at a mean 2.66 Å.", "nearest_atoms_Å": ["Cd 0.00 0.00 0.00", "Ru 1.37 -0.79 2.19", "Ru 1.37 -0.79 -2.19", "Ru 0.00 1.58 2.19", "Ru -1.37 -0.79 2.19", "Ru 0.00 1.58 -2.19", "Ru -1.37 -0.79 -2.19", "Ru -1.37 2.38 0.00", "Ru -2.75 0.00 0.00", "Ru 1.37 -2.38 0.00", "Ru 2.75 0.00 0.00", "Ru -1.37 -2.38 0.00", "Ru 1.37 2.38 0.00"]}, "Bader_charges_and_volumes_in_PBEsol": "Cd +0.20 e and 13.3 Å³", "elastic_dipole_eV": {"PBEsol": [8.7, 8.7, 13.0, 0.0, 0.0, 0.0], "r²SCAN": [8.9, 8.9, 13.7, 0.0, 0.0, 0.0], "RPBE": [8.9, 8.9, 13.1, 0.0, 0.0, 0.0]}, "relaxation_volume_Å3": {"PBEsol": 4.6, "r²SCAN": 4.9, "RPBE": 5.5}, "agreement_of_the_methods": "Each of the defect's volumes and slopes has 3 methods. Of the 3 that aren't close to zero, they agree on every sign, and their range is a median 5% of the largest size. With PBEsol on 8×8×8 k-points, the relaxation volume of the defect is 4.6 Å³ against 4.6, which differs by 0% of the host's volume per atom. Its dipole's components change by up to 0.5 eV and its principal values by 0.5, of at most 13.0.", "series_in_PBEsol": {"hydrostatic_pressure": {"volume_change_%": [-1.5, 0.0, 1.5], "pressure_GPa": [5.41, 0.0, -5.01], "defect": {"change_in_formation_energy_meV": [149, 0, -150], "mean_distance_from_Cd_to_its_12_nearest_Ru_Å": [2.706, 2.723, 2.74]}}, "biaxial_strain_on_(0 0 1)": {"strain_%": [-2.0, -1.0, 0.0, 1.0, 2.0], "stress_GPa": [-16.55, -7.79, 0.0, 6.87, 12.88], "volume_change_per_unit_strain": 1.47, "defect": {"change_in_formation_energy_meV": [209, 104, 0, -106, -219], "mean_distance_from_Cd_to_its_12_nearest_Ru_Å": [2.693, 2.708, 2.723, 2.739, 2.755]}}, "uniaxial_stress_along_[1 0 0]": {"strain_%": [-1.0, 0.0, 1.0], "stress_GPa": [-5.65, 0.0, 5.15], "volume_change_per_unit_strain": 0.54, "defect": {"change_in_formation_energy_meV": [35, 0, -42], "mean_distance_from_Cd_to_its_12_nearest_Ru_Å": [2.718, 2.723, 2.729]}}}, "run_times": ["PBEsol relaxation, in the DFT code (96 atoms): 38 s on 32 vCPUs (AMD EPYC).", "PBEsol relaxation and search for lower states of the perfect supercell, in the DFT code, 2 runs (96 atoms): 78 to 146 s each on 32 vCPUs (AMD EPYC).", "PBEsol relaxation and search for lower states, in the DFT code, 2 runs (96 atoms): 387 to 571 s each on 32 vCPUs (AMD EPYC).", "PBEsol relaxations and searches for lower states under strain of the perfect supercell, in the DFT code, 3 runs (96 atoms): 152 to 347 s each on 32 vCPUs (AMD EPYC).", "PBEsol relaxations and searches for lower states under strain, in the DFT code, 3 runs (96 atoms): 717 to 1,370 s each on 32 vCPUs (AMD EPYC).", "r²SCAN relaxation and search for lower states of the perfect supercell, in the DFT code (96 atoms): 107 s on 32 vCPUs (AMD EPYC).", "r²SCAN relaxation and search for lower states, in the DFT code (96 atoms): 564 s on 32 vCPUs (AMD EPYC).", "RPBE relaxation and search for lower states of the perfect supercell, in the DFT code (96 atoms): 71 s on 32 vCPUs (AMD EPYC).", "RPBE relaxation and search for lower states, in the DFT code (96 atoms): 418 s on 32 vCPUs (AMD EPYC)."]}